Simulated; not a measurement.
{"fragment": "CH2CNH", "formula": "C2H3N", "face": "NiSi₂(111)", "about": "Part of a network of reactions for the thermal atomic layer deposition of NiSi2 on itself. The slab was cut from the crystal at rev-vdW-DF2's lattice (a = 5.437 Å), and is 10.9 Å thick, with its lowest 50% of atoms held and Si outermost. In rev-vdW-DF2 it had the lowest surface energy of 18 endings of 9 low-index faces that aren't polar, each in its smallest cell, at chemical potentials midway between those of the film's equilibria with its two neighbouring solids. In rev-vdW-DF2's tests of this slab with Cl, CO and an adatom, a finer k-mesh than the energies' moved an energy of adsorption by up to 0.02 eV (2.5%), a wider cell (where the site was the same) by 0.009 eV (1.1%), and more held layers by 0.01 eV (1.2%), where the percentages are of those energies' mean size.", "method": "Plane-wave PAW DFT. rev-vdW-DF2 made the structures and vibrations, from starts that learned potentials proposed, and r²SCAN+rVV10, optB88-vdW and RPBE are single points on those structures. optB88-vdW is close kin to rev-vdW-DF2, so their agreement shows little, and RPBE has no dispersion, so it binds large fragments too weakly. A star marks what is adsorbed. Each fragment is alone in its cell on a clean face, where a film that grows is crowded and rough. Energies are electronic, with no zero-point energy unless they say so. The slab is Ni36Si72, with its lowest 54 atoms held, in a cell of 1.15 nm² by 27.5 Å, with a dipole correction. Its k-mesh is 2×2 shifted for structures and 3×3 shifted for energies, which are extrapolated from a Gaussian smearing of 0.2 eV. Each energy had a search for lower electronic states. rev-vdW-DF2's also tested for a magnet, and the other methods have spin only where it found one. Free molecules and solids were relaxed in rev-vdW-DF2 too, in cells and meshes of their own, and each method has one cutoff for them and the slab. Atoms count as bonded within 1.22 times the sum of their covalent radii plus 0.1 Å, and hollows of different stacking aren't told apart. Wavenumbers are with the slab held still, so by the reduced mass the stretch of a bond to one of its atoms is too low, by up to about half where that atom is much the lighter.", "search": "The learned potential PET-MAD relaxed 112 starts, which were made by docking it at random sites. It then tried 64 changes to the lowest. Another learned potential relaxed 144 more starts. DFT relaxed 3 of the proposed structures.", "known_errors": ["Against 9 binding energies of H, O and small molecules on Ru, Rh and Ir, derived from measurements, the mean absolute error was 0.33 eV (29% of the mean size) in rev-vdW-DF2, 0.49 (43%) in r²SCAN+rVV10, 0.33 (29%) in optB88-vdW and 0.29 (25%) in RPBE. In rev-vdW-DF2, all of them were too strong. RPBE's error is mostly that of NH₃ and two alkanes, which it binds too weakly or not at all. In rev-vdW-DF2, 7 differences between them of over 0.2 eV (0.61 on average) were 25% off, and 100% had the right sign. So rev-vdW-DF2 missed our pass mark (0.2 eV and 25%, with differences under 50% off and 85% right in sign). Trends between faces are barely tested. No measured case had a halogen, a precursor or a large ligand, or was on Mo or a compound.", "A random 75 early fragments were searched again, about three times as hard and from another seed. In rev-vdW-DF2 that found a state over 0.1 eV lower (3% of a mean formation energy) in 6 of them, by at most 0.8 eV. The larger ones among them had had about 50 to 65 starts on PET-MAD, where later ones have 112."], "first_starts_that_became_something_else_on_PET-MAD": {"CH2CN* + H*": 11}, "adsorption_energy_eV": {"reaction": "CH2CNH(g) → CH2CNH*", "rev-vdW-DF2": -2.02, "r²SCAN+rVV10": -2.26, "optB88-vdW": -1.98, "RPBE": -1.14, "range": "1.12 eV, 61% of their mean size (0.28 eV without RPBE)", "signs": "agree"}, "formation_energy_eV": {"reaction": "2 CH4(g) + NH3(g) → CH2CNH* + 4 H2(g)", "rev-vdW-DF2": 2.28, "r²SCAN+rVV10": 2.52, "optB88-vdW": 2.25, "RPBE": 3.29, "range": "1.04 eV, 40% of their mean size (0.27 eV without RPBE)", "signs": "agree"}, "desorption": {"about": "Whole, by detailed balance with an ideal gas, assuming that every collision sticks with no barrier, on 15 sites a nm². It may react sooner. The adsorbate's atoms vibrate harmonically on a rigid slab, with imaginary modes and those under 50 cm⁻¹ raised to that, which understates the entropy of what is loosely bound.", "°C": [200, 300, 400], "rev-vdW-DF2_zero_point_change_on_adsorbing_eV": 0.09, "free_energy_of_adsorption_at_10_Pa_eV": {"rev-vdW-DF2": [-0.58, -0.29, 0.0], "r²SCAN+rVV10": [-0.82, -0.52, -0.24], "optB88-vdW": [-0.54, -0.25, 0.04], "RPBE": [0.31, 0.6, 0.89]}, "log10_rate_constant_per_s": {"rev-vdW-DF2": [-2.1, 1.5, 4.0], "r²SCAN+rVV10": [-4.6, -0.6, 2.3], "optB88-vdW": [-1.7, 1.8, 4.3], "RPBE": [7.4, 9.3, 10.7], "range": [12.0, 9.9, 8.4], "range_without_RPBE": [2.9, 2.4, 2.0]}}, "in_rev-vdW-DF2": {"bonded": "C to 1 Si; C to 1 Ni and 1 Si; N to 1 Si", "bonds_to_the_slab_Å": {"C1–Si(s)": [1.96], "C4–Si(s)": [1.98], "C4–Ni(s)": [2.04], "N5–Si(s)": [1.78]}, "own_bonds_Å": {"C1–H2": 1.1, "C1–H3": 1.1, "C1–C4": 1.51, "C4–N5": 1.42, "N5–H6": 1.02}, "bader_charge_e": -1.83, "bader_charges_e": {"C1": -0.56, "H2": 0.03, "H3": 0.04, "C4": -0.29, "N5": -1.41, "H6": 0.37}, "work_function_eV": {"clean": 4.74, "with_it": 4.3}, "d_band_centre_of_the_bonded_atoms_when_clean_eV": -2.67, "largest_move_of_a_slab_atom_Å": 0.22, "wavenumbers_cm-1": "170 232 298 394 443 461 521 644 703 907 1032 1050 1148 1261 1374 2939 3003 3378", "poses_and_their_eV_above_it_on_the_structures_mesh": [["C to 1 Si; C to 1 Ni and 1 Si; N to 1 Si", 0.0], ["C to 1 Si; C to 1 Ni and 1 Si; N to 1 Si", 0.02], ["C to 1 Si; C to 1 Ni and 1 Si; N to 1 Si", 0.22]], "structure_Å": "C1 0.00 0.00 1.66; H2 0.66 0.19 2.52; H3 -1.04 0.27 1.91; C4 0.16 -1.38 1.07; N5 1.30 -2.13 1.45; H6 1.61 -2.07 2.43; Si(s) 0.43 1.00 0.03; Ni(s) 0.46 -1.19 -0.94; Si(s) -1.35 -2.26 0.16; Si(s) 2.31 -2.35 0.00"}, "run_times": ["a search for a fragment's poses with the learned potential PET-MAD (114 atoms): 562 s on 16 vCPUs (AMD EPYC).", "relaxations with a learned potential, and not DFT (114 atoms): 22 s on one shared H100.", "rev-vdW-DF2 relaxation of a slab, 4 runs (108 to 114 atoms): 33 to 142 s each on 16 vCPUs (AMD EPYC).", "rev-vdW-DF2 single point on a slab, with a search for lower electronic states, 3 runs (108 to 114 atoms): 26 to 675 s each on 16 vCPUs (AMD EPYC).", "r²SCAN+rVV10 single point on a slab, with a search for lower electronic states, 2 runs (108 to 114 atoms): 128 to 153 s each on 16 vCPUs (AMD EPYC).", "optB88-vdW single point on a slab, with a search for lower electronic states, 2 runs (108 to 114 atoms): 47 to 52 s each on 16 vCPUs (AMD EPYC).", "RPBE single point on a slab, with a search for lower electronic states, 2 runs (108 to 114 atoms): 45 to 213 s each on 16 vCPUs (AMD EPYC, Intel Xeon).", "rev-vdW-DF2 force constants of an adsorbate by finite differences in the DFT code (114 atoms): 483 s on 16 vCPUs (AMD EPYC)."]}